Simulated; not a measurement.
{"formula": "BaAu4SnSb2", "space_group": "P4/mmm", "property": "Bader charges", "method": {"name": "r²SCAN+rVV10, with Bader's analysis of the density", "program": "our DFT code", "known_error": "In our tests on over 100 crystals, our DFT code's and VASP's mean charges of an element differed by 0.01 e in the median, and by about 0.3 e at most, in perchlorates, where our DFT code's match a calculation with all the electrons."}, "notes": ["A Bader charge is not an oxidation state: in a salt it's usually smaller, and in an alloy it also counts how the atoms share the space.", "Our own script averages the atoms' charges, and gives any maximum of the density on a bond between two like atoms of a non-metal or metalloid to those atoms.", "Electrons between the atoms, as in an electride, count as an atom's unless the density has a maximum there.", "The values leave out spin–orbit coupling."], "values": {"mean_charges_e": {"Ba": 1.35, "Au": -0.58, "Sn": 0.76, "Sb": 0.11}, "mean_basin_volumes_Å3": {"Ba": 27.1, "Au": 25.3, "Sn": 18.8, "Sb": 26.4}}, "structure": {"cell": {"a": 4.917, "c": 8.265}, "sites": [["Ba", "1a", 0, 0, 0], ["Au", "4i", 0, 0.5, 0.3264], ["Sn", "1b", 0, 0, 0.5], ["Sb", "2h", 0.5, 0.5, 0.1763]], "relaxed_in": "r²SCAN+rVV10", "starting_structure": "a calculated one from the Alexandria database"}, "ground_state": {"method": "r²SCAN+rVV10", "program": "our DFT code", "energy_above_hull_meV_per_atom": 69, "magnetic_order": "none"}, "run_times": {"this_property": ["Our DFT code, r²SCAN+rVV10 single point with Bader charges (8 atoms, 432 k-points): 28 s on 4 vCPUs (AMD EPYC)."]}}